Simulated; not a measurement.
{"formula": "ZrPd8Al2", "space_group": "C2/m", "property": "electric field gradients and quadrupole couplings", "method": {"name": "r²SCAN", "program": "our DFT code", "known_error": "In our tests on 74 crystals, 83 quadrupole couplings of various elements lay typically 10% from the measured ones, and within 25% four times in five, though small ones can be far off."}, "notes": ["The gradients are for atoms at rest. Vzz is the tensor's principal value of largest size. A coupling is the size of eQVzz/h, for the isotope's tabulated quadrupole moment Q (Stone, IAEA, INDC(NDS)-0833, 2021). A site's number counts its element's sites in the structure's order."], "caution": "Some of these results are doubtful; see the notes after them.", "structure": {"cell": {"a": 13.769, "b": 4.075, "c": 6.367, "beta": 110.98}, "sites": [["Zr", "2a", 0, 0, 0], ["Pd", "4i", 0.1096, 0, 0.4689], ["Pd", "4i", 0.1802, 0, 0.9311], ["Pd", "4i", 0.3469, 0, 0.7843], ["Pd", "4i", 0.4597, 0, 0.2735], ["Al", "4i", 0.2835, 0, 0.3441]], "relaxed_in": "r²SCAN", "starting_structure": "a calculated one from the Alexandria database"}, "values": {"sites": {"Zr": {"Vzz_1e21_V_per_m2": -1.05, "asymmetry": 0.56, "isotope": "91Zr", "quadrupole_coupling_size_MHz": 4.46, "highest_NQR_line_MHz": 1.27}, "Pd1": {"Vzz_1e21_V_per_m2": 4.0, "asymmetry": 0.44, "isotope": "105Pd", "quadrupole_coupling_size_MHz": 63.9, "highest_NQR_line_MHz": 18.5}, "Pd2": {"Vzz_1e21_V_per_m2": 4.27, "asymmetry": 0.96, "isotope": "105Pd", "quadrupole_coupling_size_MHz": 68.1, "highest_NQR_line_MHz": 18.1}, "Pd3": {"Vzz_1e21_V_per_m2": -7.78, "asymmetry": 0.62, "isotope": "105Pd", "quadrupole_coupling_size_MHz": 124, "highest_NQR_line_MHz": 35.0}, "Pd4": {"Vzz_1e21_V_per_m2": -4.31, "asymmetry": 0.75, "isotope": "105Pd", "quadrupole_coupling_size_MHz": 68.8, "highest_NQR_line_MHz": 19.0}, "Al": {"Vzz_1e21_V_per_m2": -1.13, "asymmetry": 0.95, "Vzz_axis": "at 19° to its shortest bond (to Pd)", "isotope": "27Al", "quadrupole_coupling_size_MHz": 4.0, "highest_NQR_line_MHz": 1.07}}}, "ground_state": {"method": "r²SCAN", "program": "our DFT code", "energy_above_hull_meV_per_atom": 70, "magnetic_order": "none"}, "notes_on_the_results": {"notes": ["By Löwdin's projections, Al's p orbital along the axis of Vzz holds 0.79 electrons, and the two across it 0.71 each on average. These counts move charge from anions to cations, so they compare only between sites with like neighbours, and to about 0.03 electron. In our tests an imbalance of under 0.2 electron followed the gradient poorly.", "The gradient at Pd1, Pd2, Pd3 and Pd4 is what is left of large parts that cancel. In our repeats of gradients over 0.3 × 10²¹ V/m² that passed our other checks, our DFT code's and VASP's sizes differed by over a quarter at 3 of 36 sites of Pd and 12 of 55 of Pt.", "At Zr, Pd1, Pd2, Pd3 and Pd4, a coarser mesh of k-points may change the gradient by up to a quarter, or by 0.04 × 10²¹ V/m² where it is small.", "Where the asymmetry is near 1, Vzz's sign and axis say little."]}, "run_times": {"this_property": ["Our DFT code, r²SCAN single point with electric field gradients, 2 runs (11 atoms): 10 s (560 k-points) and 22 s (1,250 k-points) on 16 vCPUs (Intel Xeon).", "Our DFT code, r²SCAN single point (11 atoms, 560 k-points): 30 s on 16 vCPUs (Intel Xeon).", "Together these used 17 vCPU-minutes."]}}